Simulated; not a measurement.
{"formula": "Cs4LaAc3S8", "space_group": "R-3m", "property": "relaxed structure and formation energy", "method": {"name": "r²SCAN+rVV10", "program": "dft", "known_error": "On compounds with a large volume per atom in our tests, it missed measured formation enthalpies by 0.06 eV per atom and volumes by 1.7% on average."}, "notes": ["A learned potential took the relaxation's first steps, and DFT finished it. No distortion of lower symmetry was looked for, except any that an order of spins or orbitals brings, so the crystal may be unstable against one.", "The values with spin–orbit coupling rest on a further run, with no atom moved. All the others leave it out.", "The hull is built from a list of measured and predicted phases of these elements, in the same method. Most of those were relaxed by a learned potential and then loosely by DFT, which in a few left the potential's cell as it was.", "A label such as Cs1 counts that element's sites, in the structure's order.", "The formation energy is relative to bcc Cs, double hcp La, fcc Ac and orthorhombic S₈.", "Our list of phases has no other structure of this formula, so none was compared.", "Actinium has no stable isotope, so this crystal is radioactive.", "The gap in r²SCAN+rVV10 is typically 20 to 30% too narrow, by our tests."], "caution": "Some of these results are doubtful; see the notes after them.", "structure": {"cell": {"a": 8.835, "c": 24.16}, "sites": [["Cs", "3a", 0, 0, 0], ["Cs", "9e", 0.5, 0, 0], ["La", "3b", 0, 0, 0.5], ["Ac", "9d", 0.5, 0, 0.5], ["S", "6c", 0, 0, 0.232], ["S", "18h", 0.1633, 0.8367, 0.5642]], "relaxed_in": "r²SCAN+rVV10", "before_relaxation": {"source": "a calculated one from the Alexandria database", "space_group": "R-3m", "cell": {"a": 8.913, "c": 24.329}, "sites": [["Cs", "3a", 0, 0, 0], ["Cs", "9e", 0.5, 0, 0], ["La", "3b", 0, 0, 0.5], ["Ac", "9d", 0.5, 0, 0.5], ["S", "6c", 0, 0, 0.231], ["S", "18h", 0.1634, 0.8366, 0.5632]]}}, "values": {"formation_energy_eV_per_atom": -2.189, "energy_above_hull_meV_per_atom": 3, "cohesive_energy_eV_per_atom": 4.91, "band_gap_eV": 2.89, "density_g_per_cm3": 4.91, "volume_Å3_per_atom": 34.02, "magnetic_order": "none", "formation_energy_with_spin_orbit_eV_per_atom": -2.188, "band_gap_with_spin_orbit_eV": 2.81, "dimensions_of_bonding": 3, "is_polar": false, "nearest_neighbours_Å": {"La–S": 2.94, "Ac–S": 3.0, "Cs–S": 3.54}, "neighbours": {"Cs1": "6 S at 3.59 Å [CsS₆ octahedron, angles 78 to 102°]", "Cs2": "6 S at 3.54 Å [CsS₆ octahedron, angles 75 to 105°]", "La": "6 S at 2.94 Å [LaS₆ octahedron, angles 85 to 95°]", "Ac": "6 S (2 at 3.00 and 4 at 3.01 Å) [AcS₆ octahedron, angles 83 to 97°]", "S1": "3 Ac at 3.00 Å and 3 Cs at 3.54 Å", "S2": "1 La at 2.94 Å, 2 Ac at 3.01 Å and 3 Cs (2 at 3.54 and 1 at 3.59 Å)"}, "lowest_mixture_of_other_formulas": [{"formula": "CsAcS2", "space_group": "P6_3/mmc", "share_of_atoms": 0.75, "formation_energy_eV_per_atom": -2.192, "structure_is_by_analogy": true}, {"formula": "CsLaS2", "space_group": "R-3m", "share_of_atoms": 0.25, "formation_energy_eV_per_atom": -2.194, "structure_is_from": "the Materials Project"}], "energy_above_that_mixture_meV_per_atom": 3}, "notes_on_the_results": {"notes": ["Through its 6 S, La shares edges with 6 Ac. Through its 6 S, Ac shares edges with 2 La and 4 Ac. That count leaves out Cs.", "No moments survive from a start with parallel spins.", "Whether the band gap is direct is left open, since the calculated cell is nearly 4 copies of a smaller one, whose bands it folds together."]}, "run_times": {"relaxation_and_ground_state": ["The learned potential PET-MAD, first guess at the structure, which DFT may not use (16 atoms): 9 s on 4 vCPUs (AMD EPYC).", "r²SCAN+rVV10 single point, 2 runs (16 atoms): 33 s (16 k-points) and 76 s (25 k-points, spin-polarised) on 4 vCPUs (AMD EPYC).", "r²SCAN+rVV10 single point (16 atoms, 108 k-points): 16 s on 16 vCPUs (AMD EPYC).", "r²SCAN+rVV10 relaxation (16 atoms, 25 k-points, 6 steps): 50 s on 16 vCPUs (AMD EPYC).", "r²SCAN+rVV10 single point with band energies, 3 runs (16 atoms, 25 k-points): from 9 s (bands at 16 k-points) to 14 s (bands at 28 k-points) on 16 vCPUs (AMD EPYC), summing to 36 s.", "r²SCAN+rVV10+SOC single point with band energies (16 atoms, 16 k-points, bands at 8 k-points): 53 s on 16 vCPUs (AMD EPYC).", "Together these used 49 vCPU-minutes."]}}